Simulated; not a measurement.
{"formula": "CsBa2Nb3O10", "space_group": "P4/mmm", "property": "band gap", "method": {"name": "HSE06, without phonons or spin–orbit coupling, but for the values that name the coupling", "program": "dft", "known_error": "In our tests on 25 oxides of early transition metals to which it gave 2 to 4 eV, HSE06 missed the measured gap, mostly an edge of absorption, by 0.4 eV on average, and was usually too wide."}, "values": {"band_gap_eV": 2.77, "gap_type": "indirect", "valence_top_at": "A", "conduction_bottom_at": "Γ", "least_direct_gap_eV": 3.2, "least_direct_gap_at": "Γ", "band_gap_with_spin_orbit_eV": 2.77}, "structure": {"cell": {"a": 3.977, "c": 15.78}, "sites": [["Cs", "1a", 0, 0, 0], ["Ba", "2g", 0, 0, 0.3566], ["Nb", "1d", 0.5, 0.5, 0.5], ["Nb", "2h", 0.5, 0.5, 0.2101], ["O", "2e", 0, 0.5, 0.5], ["O", "2h", 0.5, 0.5, 0.0991], ["O", "2h", 0.5, 0.5, 0.3755], ["O", "4i", 0, 0.5, 0.2349]], "relaxed_in": "r²SCAN", "starting_structure": "a measured one from the Crystallography Open Database"}, "measured": ["The measured optical gap is 3.25 eV, with about 10% of Ba₃Nb₅O₁₅ in the sample, at an unstated temperature, by diffuse reflectance, on a powder, taken here to be of the form with space group P4/mmm (Ali et al., 2025).", "A measured optical gap includes the effect of vibrations, which usually narrow it, by as much as 1 eV in the widest gaps. The exciton's binding lowers it too, and only some calculations include that. It can lie above a calculated one where the gap is indirect or forbidden, or where it is read from a Tauc plot, which depends on the kind of transition that is assumed."], "ground_state": {"method": "r²SCAN", "program": "dft", "energy_above_hull_meV_per_atom": 0, "band_gap_eV": 1.89, "magnetic_order": "none"}, "notes_on_the_results": {"notes": ["Spin–orbit coupling doesn't change the gap in r²SCAN on this structure, and so is taken not to change HSE06's."]}, "run_times": {"this_property": ["HSE06 single point with band energies (16 atoms, 36 k-points, bands at 4 k-points): 24 s on 16 vCPUs (AMD EPYC).", "r²SCAN+SOC single point with band energies (16 atoms, 32 k-points, with a search for the band edges over many further k-points): 12 s on 16 vCPUs (AMD EPYC).", "Together these used 9.6 vCPU-minutes.", "Of these, the runs added for a study of the band edges with spin–orbit coupling (methods run: r²SCAN+SOC) used 3.2 vCPU-minutes.", "A calculation may also rest on runs that weren't added for it."]}}